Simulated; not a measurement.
{"step": "Ta(CH3O)5* → Ta(CH3O)4* + CH3O*", "face": "TaSi₂(10-12)", "about": "Part of a network of reactions for the thermal atomic layer deposition of TaSi2 on itself. The slab was cut from the crystal at rev-vdW-DF2's lattice (a = 4.800, c = 6.586 Å), and is 7.6 Å thick, with its lowest 52% of atoms held and Si outermost. In rev-vdW-DF2 it had the lowest surface energy of 24 endings of 6 low-index faces that aren't polar, each in its smallest cell, at chemical potentials midway between those of the film's equilibria with its two neighbouring solids. In rev-vdW-DF2's tests of this slab with Cl, CO and an adatom, a finer k-mesh than the energies' moved an energy of adsorption by up to 0.009 eV (0.6%), a wider cell (where the site was the same) by 0.01 eV (0.7%), and more held layers by 0.06 eV (3.8%), where the percentages are of those energies' mean size.", "method": "Plane-wave PAW DFT in our DFT code. rev-vdW-DF2 made the structures and vibrations, from starts that learned potentials proposed, and r²SCAN+rVV10, optB88-vdW and RPBE are single points on those structures. optB88-vdW is close kin to rev-vdW-DF2, so their agreement shows little, and RPBE has no dispersion, so it binds large fragments too weakly. A star marks what is adsorbed. Each fragment is alone in its cell on a clean face, where a film that grows is crowded and rough. Energies are electronic, with no zero-point energy unless they say so. The slab is Ta36Si80, with its lowest 60 atoms held, in a cell of 2.04 nm² by 25 Å, with a dipole correction. Its k-mesh is 2×2 shifted for structures and 2×2 shifted for energies, which are extrapolated from a Gaussian smearing of 0.2 eV. Each energy had a search for lower electronic states. rev-vdW-DF2's also tested for a magnet, and the other methods have spin only where it found one. Wavenumbers are with the slab held still, so by the reduced mass the stretch of a bond to one of its atoms is too low, by up to about half where that atom is much the lighter. Reactants and products are each at their lowest found, and apart, from runs that aren't among those timed here. For a metal complex that any cycle doses, a whole silane, H2, O2, O3 and N2O, that is only among the forms in which it lands from the gas. Free molecules and solids were relaxed in rev-vdW-DF2 too, in cells and meshes of their own, and each method has one cutoff for them and the slab. Atoms count as bonded within 1.22 times the sum of their covalent radii plus 0.1 Å, and hollows of different stacking aren't told apart.", "search": "The learned potential PET-MAD began 18 scans and 40 guesses with the bonds half made, and refined the lowest, which it also tried at 24 other places. Another learned potential climbed from 32 copies of the lowest tops. DFT tried 3 of the lowest paths, and a lower one may exist. Moves between sites and conformers are taken to be faster than the step. One calculator jumped between all these structures, which is the likely cause of any warning on its trajectory's energy.", "known_errors": ["Against 15 barriers of small molecules on Ru, Rh, Ir and NiAl, derived from measurements (three are those of functionals that match molecular beams, one of them RPBE), the mean absolute error was 0.41 eV (46% of the mean size) in rev-vdW-DF2, 0.50 (55%) in r²SCAN+rVV10, 0.35 (39%) in optB88-vdW and 0.16 (18%) in RPBE. On average rev-vdW-DF2 put the 7 from the gas 0.56 eV (77%) too low, the 5 splittings on the surface 0.29 eV (31%) too low and the 3 recombinations 0.28 eV (22%) too high. In rev-vdW-DF2, 29 differences between them of over 0.2 eV (0.87 on average) were 58% off, and 86% had the right sign. So rev-vdW-DF2 missed our pass mark (0.2 eV and 25%, with differences under 50% off and 85% right in sign). RPBE met it. Trends between faces are barely tested. No measured case had a halogen, a precursor or a large ligand, or was on Mo or a silicide.", "In all 26 whole reactions that were checked against tabulated enthalpies (of metal halides, carbonyls and RuO₄), all four methods put the way from the gaseous precursor to the film too far uphill, by a mean 1.6 to 1.9 eV a molecule (47% to 57% of the mean size). Their spread doesn't show this error, and how it's shared among the steps is unknown.", "A random 162 steps were searched again on PET-MAD alone, about three times as hard and from another seed. In rev-vdW-DF2 its top was over 0.1 eV lower (about 14% of a typical barrier) in 24, and that much higher in 11. Only 10 of the lower ones were converged saddles that lead to the products, and those were at most 0.5 eV lower.", "As a test of the program alone, VASP made r²SCAN+rVV10 single points on the same structures for 1099 steps of smaller fragments without spin. Its barriers differed from our DFT code's by a mean 0.004 eV (0.6% of their mean size), and by at most 0.03."], "outcome": "The top is a saddle that was converged on DFT's forces, with a negative curvature along its mode. DFT relaxations from its two sides gave the structures before and after it. Those could stop at 0.05 eV/Å, so either may be a shelf and no true minimum.", "top_above_the_reactants_eV": {"rev-vdW-DF2": 0.01, "r²SCAN+rVV10": -0.01, "optB88-vdW": -0.02, "RPBE": 0.03, "range": "0.05 eV, of values near zero (0.03 eV without RPBE)"}, "top_above_the_free_molecule_eV": {"rev-vdW-DF2": -1.73, "r²SCAN+rVV10": -2.06, "optB88-vdW": -1.8, "RPBE": 0.87, "range": "2.93 eV, 181% of their mean size (0.33 eV without RPBE)", "signs": "differ, but only by RPBE's"}, "reaction_energy_eV": {"rev-vdW-DF2": -0.77, "r²SCAN+rVV10": -0.78, "optB88-vdW": -0.8, "RPBE": -1.53, "range": "0.76 eV, 78% of their mean size (0.03 eV without RPBE)", "signs": "agree"}, "rates": {"about": "By transition-state theory, at kT/h over the highest in free energy of the top and the two sides, with no tunnelling, diffusion or count of equivalent paths. Where two fragments meet, a constant is per site, and is to be multiplied by both coverages. The adsorbate's atoms vibrate harmonically on a rigid slab, with imaginary modes and those under 50 cm⁻¹ raised to that, which understates the entropy of what is loosely bound.", "°C": [200, 300, 400], "forward": {"rev-vdW-DF2_zero_point_change_to_the_top_eV": 0.0, "rev-vdW-DF2_prefactor_over_the_top_at_300_°C_per_s": "6.8e+11", "log10_rate_constant_per_s": {"rev-vdW-DF2": [11.7, 11.7, 11.7], "r²SCAN+rVV10": [11.9, 11.9, 11.9], "optB88-vdW": [12.0, 12.0, 12.0], "RPBE": [11.4, 11.5, 11.6], "range": [0.6, 0.5, 0.4], "range_without_RPBE": [0.3, 0.3, 0.3]}}, "backward": {"rev-vdW-DF2_zero_point_change_to_the_top_eV": 0.03, "rev-vdW-DF2_prefactor_over_the_top_at_300_°C_per_s": "4.6e+09", "log10_rate_constant_per_s": {"rev-vdW-DF2": [1.1, 2.5, 3.5], "r²SCAN+rVV10": [1.1, 2.5, 3.5], "optB88-vdW": [1.1, 2.5, 3.5], "RPBE": [-7.3, -4.4, -2.4], "range": [8.4, 6.9, 5.9], "range_without_RPBE": [0.0, 0.0, 0.0]}}, "from_the_gas": {"about": "Of an ideal gas that is trapped at every collision, and then either leaves or takes this step, on 15 sites a nm².", "collisions_per_site_and_s_at_10_Pa": [4400.0, 4000.0, 3700.0], "log10_chance_per_collision": {"rev-vdW-DF2": [0.0, 0.0, 0.0], "r²SCAN+rVV10": [0.0, 0.0, 0.0], "optB88-vdW": [0.0, 0.0, 0.0], "RPBE": [-19.9, -18.1, -16.8], "range": [19.9, 18.1, 16.8], "range_without_RPBE": [0.0, 0.0, 0.0]}}}, "in_rev-vdW-DF2": {"apart": {"Ta(CH3O)5*": "Ta to 3 Si and 2 Ta; O to 1 Si (×3); O to 1 Ta", "Ta(CH3O)4*": "Ta to 2 Si and 1 Ta; O to 1 Si", "CH3O*": "O to 1 Si and 1 Ta"}, "along_the_path": {"before": {"eV_against_the_top_on_the_structures_mesh": -0.02, "parting_Ta1–O26_Å": 2.39, "bonded": "Ta to 3 Si and 2 Ta; O to 1 Ta; O to 1 Si (×3)"}, "top": {"eV_against_the_top_on_the_structures_mesh": 0.0, "parting_Ta1–O26_Å": 2.72, "bonded": "Ta to 3 Si and 2 Ta; O to 1 Ta; O to 1 Si (×3)"}, "after": {"eV_against_the_top_on_the_structures_mesh": -0.2, "parting_Ta1–O26_Å": 3.5, "bonded": "Ta to 3 Si and 2 Ta; O to 1 Ta; O to 1 Si (×3)"}}, "at_the_top": {"bonds_to_the_slab_Å": {"Ta1–Si(s)": [2.72, 3.05, 3.06], "Ta1–Ta(s)": [2.92, 3.35], "O6–Ta(s)": [2.25], "O11–Si(s)": [1.79], "O21–Si(s)": [1.8], "O26–Si(s)": [1.69]}, "own_bonds_Å": {"Ta1–O6": 2.01, "C2–O6": 1.44, "Ta1–O11": 2.24, "C7–O11": 1.44, "Ta1–O16": 1.91, "C12–O16": 1.41, "Ta1–O21": 2.15, "C17–O21": 1.44, "C22–O26": 1.43}, "bader_charge_e": -1.56, "bader_charges_e": {"Ta1": 1.98, "C2": 0.46, "O6": -1.16, "C7": 0.46, "O11": -1.32, "C12": 0.51, "O16": -1.1, "C17": 0.45, "O21": -1.32, "C22": 0.47, "O26": -1.34}, "work_function_eV": {"clean": 4.95, "with_it": 3.9}, "d_band_centre_of_the_bonded_atoms_when_clean_eV": 0.59, "largest_move_of_a_slab_atom_Å": 0.27, "wavenumbers_cm-1": "52i 52 64 77 90 92 106 110 117 126 142 144 153 164 171 174 188 190 208 212 228 247 263 286 304 312 336 361 397 471 488 501 543 969 981 993 1005 1054 1115 1123 1125 1128 1132 1137 1146 1147 1148 1149 1407 1408 1409 1412 1413 1415 1421 1424 1427 1431 1435 1437 1441 1447 1450 2895 2897 2909 2920 2937 2957 2968 2978 2982 2987 2994 3009 3011 3013 3044", "structure_Å": "Ta1 0.00 0.00 1.11; C2 1.92 -2.05 2.23; H3 3.01 -2.06 2.33; H4 1.47 -1.61 3.14; H5 1.56 -3.08 2.08; O6 1.58 -1.24 1.09; C7 -1.73 -2.67 2.20; H8 -1.48 -2.37 3.23; H9 -1.68 -3.77 2.11; H10 -2.74 -2.33 1.94; O11 -0.76 -2.10 1.31; C12 0.07 2.46 3.07; H13 -0.83 2.93 2.63; H14 0.95 3.05 2.76; H15 -0.01 2.49 4.17; O16 0.21 1.12 2.64; C17 -2.68 0.62 2.91; H18 -2.99 1.68 2.91; H19 -3.57 -0.02 3.04; H20 -1.96 0.44 3.72; O21 -2.06 0.29 1.65; C22 3.31 1.07 2.33; H23 3.98 1.95 2.37; H24 3.93 0.16 2.27; H25 2.68 1.04 3.23; O26 2.44 1.19 1.20; Ta(s) -0.98 -0.33 -1.63; Ta(s) 2.01 -1.53 -1.10; Si(s) -0.04 2.13 -0.58; Si(s) -0.47 -2.63 -0.38; Si(s) -2.76 0.76 0.06; Si(s) 3.01 1.17 -0.40"}}, "notes": ["Whatever has over nine atoms other than H is in a wider cell than the rest. Each energy is taken against its own cell's clean slab.", "In RPBE the reactant lies above the free molecule at this structure, so that method's rates here mean little."], "run_times": ["a search for a fragment's poses with the learned potential PET-MAD (142 atoms): 2,178 s on 16 vCPUs (AMD EPYC).", "a search for a step's saddles with the learned potential PET-MAD (142 atoms): 1,629 s on 16 vCPUs (AMD EPYC).", "rev-vdW-DF2 search for a saddle and its ends in our DFT code, with the learned potential PET-MAD choosing the steps (142 atoms): 4,409 s on 16 vCPUs (Intel Xeon).", "rev-vdW-DF2 relaxation of a slab in our DFT code (116 atoms): 125 s on 16 vCPUs (AMD EPYC).", "rev-vdW-DF2 single point on a slab in our DFT code, with a search for lower electronic states, 3 runs (116 to 142 atoms): 76 to 408 s each on 16 vCPUs (AMD EPYC, Intel Xeon).", "r²SCAN+rVV10 single point on a slab in our DFT code, with a search for lower electronic states, 2 runs (116 to 142 atoms): 264 to 307 s each on 16 vCPUs (AMD EPYC, Intel Xeon).", "optB88-vdW single point on a slab in our DFT code, with a search for lower electronic states, 2 runs (116 to 142 atoms): 67 to 97 s each on 16 vCPUs (AMD EPYC, Intel Xeon).", "RPBE single point on a slab in our DFT code, with a search for lower electronic states, 2 runs (116 to 142 atoms): 66 to 195 s each on 16 vCPUs (AMD EPYC, Intel Xeon).", "searches for saddles and their ends with a learned potential, and not DFT (142 atoms): 30 s on one shared H100.", "rev-vdW-DF2 force constants of an adsorbate by finite differences in our DFT code, 5 runs (142 atoms): 1,056 to 1,809 s each on 16 vCPUs (AMD EPYC, Intel Xeon)."]}